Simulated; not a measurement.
{"formula": "C5H5F5O2Zn", "space_group": "P-1", "property": "Bader charges", "method": {"name": "r²SCAN+rVV10, with Bader's analysis of the density", "program": "our DFT code", "known_error": "In our tests on over 100 crystals, our DFT code's and VASP's mean charges of an element differed by 0.01 e in the median, and by about 0.3 e at most, in perchlorates, where our DFT code's match a calculation with all the electrons."}, "notes": ["Sites are numbered by element in the order of the structure's list, and are given only where an element's atoms differ by 0.05 e or more.", "A Bader charge is not an oxidation state: in a salt it's usually smaller, and in an alloy it also counts how the atoms share the space.", "Our own script averages the atoms' charges, and gives any maximum of the density on a bond between two like atoms of a non-metal or metalloid to those atoms.", "The remaining notes are on the crystal's structure and ground state.", "The gap in r²SCAN+rVV10 is typically 20 to 30% too narrow, by our tests."], "caution": "The crystal's structure or ground state is in some doubt; see the notes after the results.", "values": {"mean_charges_e": {"Zn": 1.08, "H": 0.0, "C": 0.95, "O": -1.25, "F": -0.66}, "charges_of_unlike_sites_e": {"C1": -0.31, "C2": 0.0, "C3": 1.96, "C4": 1.27, "C5": 1.8, "C6": 1.81, "C7": 1.27, "C8": 1.97, "C9": -0.31, "C10": 0.01}, "mean_basin_volumes_Å3": {"Zn": 13.3, "H": 7.2, "C": 6.6, "O": 14.9, "F": 14.6}}, "structure": {"cell": {"a": 9.345, "b": 9.309, "c": 9.716, "alpha": 63.23, "beta": 84.11, "gamma": 84.44}, "sites": [["Zn", "2i", 0.0785, 0.3812, 0.1691], ["Zn", "2i", 0.4128, 0.3198, 0.0947], ["H", "2i", 0.0495, 0.1063, 0.1941], ["H", "2i", 0.0815, 0.0904, 0.3752], ["H", "2i", 0.1765, 0.9701, 0.6291], ["H", "2i", 0.1723, 0.7989, 0.5981], ["H", "2i", 0.2061, 0.7773, 0.7813], ["H", "2i", 0.3285, 0.1287, 0.3706], ["H", "2i", 0.4013, 0.3733, 0.3923], ["H", "2i", 0.502, 0.1999, 0.5129], ["H", "2i", 0.4202, 0.6627, 0.6651], ["H", "2i", 0.4919, 0.9129, 0.6775], ["C", "2i", 0.0205, 0.1606, 0.2733], ["C", "2i", 0.1415, 0.8467, 0.6818], ["C", "2i", 0.1728, 0.2546, 0.6993], ["C", "2i", 0.1925, 0.4205, 0.6932], ["C", "2i", 0.2146, 0.4091, 0.854], ["C", "2i", 0.2837, 0.6335, 0.0888], ["C", "2i", 0.2961, 0.8026, 0.079], ["C", "2i", 0.313, 0.7972, 0.2378], ["C", "2i", 0.4291, 0.1853, 0.3138], ["C", "2i", 0.4804, 0.2787, 0.3925], ["O", "2i", 0.1139, 0.461, 0.9184], ["O", "2i", 0.1697, 0.5689, 0.1557], ["O", "2i", 0.3336, 0.3454, 0.9048], ["O", "2i", 0.3868, 0.5775, 0.0308], ["F", "2i", 0.0743, 0.5166, 0.6334], ["F", "2i", 0.0681, 0.1814, 0.8055], ["F", "2i", 0.137, 0.2746, 0.5619], ["F", "2i", 0.1783, 0.8968, 0.0185], ["F", "2i", 0.1938, 0.7513, 0.33], ["F", "2i", 0.294, 0.1618, 0.7347], ["F", "2i", 0.3074, 0.4834, 0.5954], ["F", "2i", 0.3408, 0.9433, 0.2183], ["F", "2i", 0.4227, 0.6937, 0.304], ["F", "2i", 0.4129, 0.873, 0.9864]], "relaxed_in": "r²SCAN+rVV10", "starting_structure": "a measured one from the Crystallography Open Database"}, "ground_state": {"method": "r²SCAN+rVV10", "program": "our DFT code", "energy_above_hull_meV_per_atom": 354, "magnetic_order": "none"}, "notes_on_the_results": {"notes": ["The remaining notes are on the crystal's structure and ground state.", "The crystal's relaxation moved far from the starting structure.", "Its volume ends 10% smaller than in the measured structure from which it began. The calculation leaves out thermal and zero-point expansion."]}, "run_times": {"this_property": ["Our DFT code, r²SCAN+rVV10 single point with Bader charges (72 atoms, 60 k-points): 44 s on 16 vCPUs (AMD EPYC)."]}}